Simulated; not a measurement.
{"formula": "CaMn3(CO3)4", "space_group": "R32", "property": "refractive index and optical absorption", "method": {"name": "r²SCAN+U by independent particles, moved to HSE06's gap, without excitons, local fields, phonons or spin–orbit coupling", "program": "dft", "known_error": "We have no test on magnets, and in our tests on 54 other crystals with direct gaps over 1.2 eV, it missed the refractive index measured below the gap by 3% on average."}, "notes": ["In a magnet one shift for all transitions is crude, and those within an ion's own shell, which colour many such crystals, are missing.", "The onsets share the error of HSE06's gap. We have no test on such salts of divalent manganese, and in our tests on ten ionic halides without moments, to which it gave 4 to 6 eV, HSE06 was 1.1 to 2.6 eV narrower than the measured band gap.", "The remaining notes are on the crystal's structure and ground state.", "In our tests on oxides of divalent Mn or Ni, the gap in r²SCAN with a U was mostly too narrow, by up to 1.8 eV.", "r²SCAN+U can choose the wrong magnetic order, or give one to a crystal that really has none."], "caution": "Some of these results are doubtful; see the notes after them.", "values": {"refractive_index_at_long_wavelengths": 1.71, "electronic_permittivity": 2.92, "refractive_index_at_589_nm": 1.73, "refractive_index_at_589_nm_by_polarisation": {"across c": 1.79, "along c": 1.59}, "birefringence_at_long_wavelengths": 0.189, "birefringence_at_589_nm": 0.202, "abbe_number": 49, "onset_of_direct_absorption_at_1_per_μm_eV": 5.25, "onset_above_band_gap_eV": 0.1, "onset_of_direct_absorption_at_10_per_μm_eV": 5.73, "direct_absorption_at_589_nm_per_μm": 0, "efficiency_of_an_ideal_solar_cell_0.5_μm_thick_by_direct_absorption_percent": 0.0}, "structure": {"cell": {"a": 9.734, "c": 8.09}, "sites": [["Ca", "3a", 0, 0, 0], ["Mn", "9d", 0.534, 0, 0], ["C", "3b", 0, 0, 0.5], ["C", "9e", 0.4629, 0, 0.5], ["O", "9e", 0.5949, 0, 0.5], ["O", "9e", 0.868, 0, 0.5], ["O", "18f", -0.0008, 0.2003, 0.8244]], "relaxed_in": "r²SCAN+U (U = 1.7 eV on Mn)", "starting_structure": "a calculated one from the Alexandria database"}, "ground_state": {"method": "r²SCAN+U", "program": "dft", "energy_above_hull_meV_per_atom": 15, "magnetic_order": "antiferromagnetic"}, "notes_on_the_results": {"notes": ["Every transition is moved up by 1.06 eV, which makes the least direct gap 5.17 eV, as in HSE06. That is also its band gap, to within 0.02 eV.", "The transition across r²SCAN+U's least direct gap is weak: its Kane energy 2|p|²/m is 0.11 eV, as a mean over polarisations (0.16 across c and 0.00 along c). The first transition at that point whose mean Kane energy is 1 eV or more lies 2.79 eV higher.", "Some polarisation reaches 1 per μm at 5.19 eV, and at 5.42 eV all of them do, a spread of 0.24 eV. By axis, it is first reached at 5.22 eV across c and 5.40 eV along c.", "Up to 12 eV, the mean ε₂, smoothed, has peaks of 0.88 at 5.9 eV and 3.4 at 9.1 eV.", "The order of its spins splits polarisations that the given structure makes alike, so the spread of the onsets is unsure, and the birefringence may owe something to that order."]}, "run_times": {"this_property": ["HSE06 single point with band energies (40 atoms, 12 k-points, bands at 9 k-points, spin-polarised): 3.1 min on 16 vCPUs (AMD EPYC).", "r²SCAN+U single point with independent-particle optics, 2 runs (40 atoms, 88 k-points, spin-polarised): 2.4 min (1 k-point for the optics, 103 empty bands) and 26 min (143 empty bands) on 16 vCPUs (AMD EPYC).", "Together these used 8.3 vCPU-hours."]}}